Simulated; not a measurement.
{"formula": "SnS1.487O0.513", "space_group": "P-3m1", "property": "random alloy", "of": {"alloy": "Sn(S1-xOx)2", "x": 0.256}, "method": {"name": "r²SCAN+rVV10 on a special quasirandom cell of 117 atoms, at 0 K and without the entropy of mixing; the gap is HSE06's without spin–orbit coupling, self-consistent on one k-point, plus what a dense mesh adds in the end members, and with degenerate band edges averaged", "program": "The DFT code, and icet 4.0 for the arrangement", "known_error": "In our tests on 150 semiconductors to which it gave 1 to 4 eV, HSE06 missed the measured gap by 0.3 eV on average, and was up to about 1 eV too narrow in ionic ones."}, "notes": ["The distances are means over each shared site's 3 nearest atoms.", "The formation energy is relative to grey Sn, orthorhombic S₈ and O₂ molecules."], "caution": "Some of these results are doubtful; see the notes after them.", "values": {"band_gap_eV": 2.69, "band_gap_with_spin_orbit_eV": 2.69, "gap_type": null, "bowing_at_this_x_eV": null, "end_members_gaps_in_this_structure_eV": {"SnS2": 2.32, "SnO2": 3.63}, "mixing_energy_meV_per_atom": 47.4, "interaction_parameter_eV_per_shared_site": 0.373, "formation_energy_eV_per_atom": -0.78, "density_g_per_cm3": 4.46, "volume_Å3_per_atom": 21.64, "volume_above_vegards_law_percent": 7.2, "mean_nearest_neighbour_distances_Å": {"Sn–S": 2.55, "Sn–O": 2.14}}, "structure": {"cell": {"a": 3.52, "c": 6.052}, "sites": [["Sn", "1a", 0, 0, 0], [{"S": 0.744, "O": 0.256}, "2d", "1/3", "2/3", 0.2209]], "relaxed_in": "r²SCAN+rVV10", "starting_structure": "one between the relaxed SnS2 and SnO2, both begun in the structure of SnS2, which is a measured one from the Crystallography Open Database"}, "ground_state": {"method": "r²SCAN+rVV10", "program": "dft", "energy_above_hull_meV_per_atom": 109}, "notes_on_the_results": {"notes": ["The valence top has only 7% of its weight at Γ, unlike an end member's, so the gap counts as neither direct nor indirect. It may be narrower in a larger cell.", "The bowing has no value, since a band edge is unlike the end members'. Taken as they stand, the gaps would give 2.24 eV.", "That figure is of the gap at Γ, which is 2.93 eV in SnS2 and 3.68 in SnO2.", "Among measured and predicted phases the hull is of SnS2 (P-3m1) and SnO2 (P4_2/mnm), and lies 62 meV per atom below the end members in this structure, from which the mixing energy is taken.", "The structure is the supercell's average, in SnS2's symmetry, and the atoms lie up to 0.77 Å from its sites. A learned potential took the relaxation's first steps, and DFT finished it."]}, "run_times": {"this_property": ["The learned potential PET-MAD, first guess at the structure, which DFT may not use, 2 runs (3 atoms): 9 to 12 s each on 4 vCPUs (Intel Xeon).", "r²SCAN+rVV10 single point, 2 runs (3 atoms): 8 s (108 k-points) and 10 s (144 k-points, spin-polarised) on 4 vCPUs (AMD EPYC 7R43).", "r²SCAN+rVV10 relaxation, 2 runs (3 atoms): 5 s (144 k-points, 7 steps) and 12 s (700 k-points, 4 steps) on 4 vCPUs (Intel Xeon).", "r²SCAN+rVV10 single point with band energies, 3 runs (3 atoms, 196 k-points): from 3 s (bands at 15 k-points) to 5 s (bands at 127 k-points) on 4 vCPUs (Intel Xeon 6975P-C), summing to 12 s.", "r²SCAN+rVV10+SOC single point with band energies (3 atoms, 108 k-points, bands at 12 k-points): 4 s on 4 vCPUs (Intel Xeon 6975P-C).", "r²SCAN+rVV10 single point, 4 runs (3 atoms): from 6 s (240 k-points, spin-polarised) to 9 s (312 k-points) on 4 vCPUs (Intel Xeon), summing to 27 s.", "r²SCAN+rVV10 relaxation, 5 runs (3 atoms): from 5 s (240 k-points, 2 steps) to 8 s (240 k-points, 7 steps) on 4 vCPUs (Intel Xeon), summing to 32 s.", "r²SCAN+rVV10 relaxation (117 atoms, 2×2×2 k-mesh, 7 steps): 3.0 min on 16 vCPUs (Intel Xeon).", "r²SCAN+rVV10 single point with band energies, 4 runs (3 atoms): from 4 s (39 k-points, bands at 4 k-points) to 6 s (240 k-points, bands at 193 k-points) on 4 vCPUs (Intel Xeon), summing to 20 s.", "r²SCAN+rVV10 single point with band energies (117 atoms, 1 k-point, bands at 4 k-points): 64 s on 16 vCPUs (Intel Xeon).", "The learned potential PET-MAD, relaxations of the shaken end members, with the choice of their supercell (117 atoms): 42 s on 4 vCPUs (Intel Xeon).", "HSE06 single point with band energies, 4 runs (3 atoms, bands at 4 k-points): from 5 s (240 k-points) to 10 s (39 k-points) on 16 vCPUs (Intel Xeon), summing to 29 s.", "icet and the learned potential PET-MAD, search for a special quasirandom structure, and its relaxation to start DFT from (117 atoms): 86 s on 4 vCPUs (Intel Xeon).", "r²SCAN+rVV10+SOC single point with band energies, 2 runs (3 atoms, 39 k-points, bands at 4 k-points): 6 to 8 s each on 4 vCPUs (Intel Xeon).", "HSE06 single point with unfolded bands (117 atoms, 1 k-point, bands at 2 k-points): 37 min on 32 vCPUs (Intel Xeon).", "Together these used 21 vCPU-hours.", "Of these, the runs added for a random alloy's supercell (methods run: a learned potential, r²SCAN+rVV10, HSE06, r²SCAN+rVV10+SOC) used 21 vCPU-hours.", "A calculation may also rest on runs that weren't added for it.", "Its runs, timed or not, include those on its pure end members."]}}